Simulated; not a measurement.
{"property": "how strain changes a hop's barrier", "host": "θ-Al2O3", "formula": "Al2O3", "defect": "Ge on a site of Al paired with a vacancy of Al", "symbol": "Ge_Al–v_Al", "method": "Plane-wave PAW DFT, in a supercell of 190 sites with one k-point away from Γ, Gaussian smearing of 0.01 eV and no symmetry, at 0 K and without vibrations, dispersion or spin–orbit coupling. The starts are the lowest form and the highest saddle of the lowest path for long-range travel that a search with elastic bands had found in r²SCAN, without strain and with an older build. That path keeps the vacancy within 5.0 Å of the guest. r²SCAN relaxed the atoms to 0.005 eV/Å without strain, and to 0.01 at each strain of the series. The saddle, to twice those forces, came from a minimum-mode search that tested its curvature and order once but not its ends, and was mostly followed by relaxations across that mode and our own Newton steps along it. HSE06 and PBEsol each moved the atoms again, without strain. Each method has its own lattice and elastic constants, and its cutoff's middle is 570 eV in r²SCAN, 510 eV in HSE06 and 510 eV in PBEsol. Each relaxed cell was searched for lower electronic states. A strained one starts from the unstrained structure and magnetic order, so another form may come lower under strain. Dipoles come from the stress less the perfect supercell's, averaged over the defect's own symmetry. Charged formation energies have Kumagai and Oba's correction, with r²SCAN's static permittivity and its slope in the strain. Their dipoles take the band edge's own slope, in place of the program's estimated offset. A barrier is a plain difference of energies.", "known_error": "This kind missed its check against measurements. The main methods missed five measured migration volumes, all small, by 93% of their mean size on average. Only one was in a host with a gap, germanium, where r²SCAN has the right sign but over twice the size. No saddle's anisotropy was checked. A migration volume can depend on the supercell's size, mostly in oxides and Ge. In r²SCAN a larger supercell changed 13 of 77 migration volumes by over 10% and 0.5 Å³, with a median of 19% among those. Ten of them were among the 32 in oxides, and two among the five in Ge.", "definitions": "Strain and stress are positive in tension. The conventional cell's a lies along x and its b in the plane of x and y, and tensors are listed as xx, yy, zz, yz, xz and xy. The elastic dipole is minus the formation energy's slope in the strain, with the atoms' chemical potentials fixed. The relaxation volume is that energy's slope in the pressure, where 1 Å³ is 6.24 meV/GPa. It's the crystal's change of volume at a fixed number of sites. An atom's listed neighbours are only its nearest, and may leave out bonds that are over about a tenth longer. So these volumes and the series leave out the new site that a vacancy's atom may take elsewhere, which its formation volume and enthalpy would include. A charged defect's values depend on where its electrons go, and have the Fermi level tied to the valence band's top unless they name the conduction band. Where a strain splits either edge, dipoles and slopes take its mean. The barrier is the saddle's energy over the lowest form's, which needn't lie beside it, and leaves out the defect's formation. The migration dipole is the saddle's less the mean over the lowest form's orientations, and a positive migration volume means that pressure raises the barrier. Under biaxial strain the crystal is a film on the named plane with a free face, and under uniaxial stress a bar along the named direction with free sides, both by linear elasticity.", "notes": ["This charge needn't be the stable one at a given Fermi level.", "Without strain, one such path runs only along one line, or any equivalent one, and the search found none as low that spreads further."], "host_crystal": {"space_group": "C2/m", "a_b_c_Å": {"r²SCAN": [11.809, 2.91, 5.621], "HSE06": [11.802, 2.908, 5.615], "PBEsol": [11.814, 2.919, 5.635]}, "β_in_r²SCAN_degrees": 104.1, "volume_per_atom_Å3": {"r²SCAN": 9.37, "HSE06": 9.35, "PBEsol": 9.42}, "bulk_modulus_GPa": {"r²SCAN": 203, "HSE06": 203, "PBEsol": 190}, "elastic_constants_in_r²SCAN_GPa": {"C11": 298, "C12": 123, "C13": 147, "C15": -30, "C22": 428, "C23": 71, "C25": 16, "C33": 444, "C35": 17, "C44": 83, "C46": 23, "C55": 113, "C66": 133}, "band_gap_eV": {"r²SCAN": 5.57, "HSE06": 6.6, "PBEsol": 4.55}, "gap_under_pressure_meV_per_GPa": {"r²SCAN": 44.9, "HSE06": 45.4, "PBEsol": 44.9}}, "lowest_form": {"charge": -2, "net_spin_μB": 0, "structure_in_r²SCAN": {"point_group_within_0.1_Å": "2/m", "in_words": "One Ge lies between the sites, with 6 O at 1.84 to 1.92 Å. A site of Al, which in the perfect crystal has 4 neighbours at a mean 1.76 Å, is empty, with 4 O at 1.75 to 1.96 Å from its middle. A second has the same distances.", "nearest_atoms_Å": ["Ge 0.00 0.00 0.00", "O -0.29 -1.39 1.30", "O 0.29 1.39 -1.30", "O -0.29 1.39 1.29", "O 0.29 -1.39 -1.29", "O -1.71 0.00 -0.67", "O 1.71 0.00 0.67", "O -2.74 -0.01 2.49", "O 2.74 0.01 -2.49"]}, "Bader_charges_and_volumes_in_r²SCAN": "Ge +2.57 e and 5.9 Å³; the perfect host's Al +2.59 e and 3.3 Å³; the perfect host's O -1.73 e and 13.4 Å³", "elastic_dipole_eV": {"r²SCAN": [8.6, -11.2, 7.9, 0.0, 0.1, 0.0], "HSE06": [9.0, -11.1, 8.4, 0.0, -0.5, 0.0], "PBEsol": [8.7, -10.3, 7.2, 0.0, 0.3, 0.0]}, "relaxation_volume_Å3": {"r²SCAN": 1.9, "HSE06": 2.1, "PBEsol": 2.2}, "relaxation_volume_with_the_Fermi_level_at_the_conduction_band_Å3": {"r²SCAN": -12.5, "HSE06": -12.4, "PBEsol": -12.2}}, "saddle": {"charge": -2, "net_spin_μB": 0, "structure_in_r²SCAN": {"point_group_within_0.1_Å": "1", "in_words": "One Ge lies between the sites, with 3 O at 1.66 to 1.81 Å. A site of Al, which in the perfect crystal has 4 neighbours at a mean 1.76 Å, is empty, with 4 O at 1.79 to 1.96 Å from its middle. A site of Al, which in the perfect crystal has 4 neighbours at a mean 1.76 Å, is empty, with 4 O at 1.72 to 1.88 Å from its middle.", "nearest_atoms_Å": ["Ge 0.24 -0.42 0.11", "O -1.18 0.27 -0.39", "O -1.09 -2.64 -0.33", "O 0.36 -1.18 1.70", "O 1.19 -1.15 -1.25", "O 0.39 1.50 1.72", "O -1.20 3.20 -0.39", "O 1.27 1.64 -1.44"]}, "Bader_charges_and_volumes_in_r²SCAN": "Ge +2.45 e and 7.8 Å³", "elastic_dipole_eV": {"r²SCAN": [1.7, -4.0, 2.4, -1.3, -1.3, -0.6], "HSE06": [1.4, -3.8, 2.8, -1.2, -1.7, -0.5], "PBEsol": [0.6, -4.7, 2.3, -1.2, -1.7, -1.0]}, "relaxation_volume_Å3": {"r²SCAN": 0.1, "HSE06": 0.1, "PBEsol": -0.6}, "relaxation_volume_with_the_Fermi_level_at_the_conduction_band_Å3": {"r²SCAN": -14.3, "HSE06": -14.5, "PBEsol": -15.0}}, "hop": {"largest_moves_between_its_ends": "Ge by (0.6, 1.3, 0.2) Å", "barrier_eV": {"r²SCAN": 3.0, "HSE06": 3.13, "PBEsol": 2.86}, "migration_dipole_eV": {"r²SCAN": [-6.9, 7.2, -5.4, -1.3, -1.4, -0.6], "HSE06": [-7.6, 7.3, -5.6, -1.2, -1.2, -0.5], "PBEsol": [-8.2, 5.6, -4.9, -1.2, -1.9, -1.0]}, "migration_volume_Å3": {"r²SCAN": -1.8, "HSE06": -2.0, "PBEsol": -2.8}, "slopes_of_the_barrier": {"meV_per_%_of_biaxial_strain": {"(0 0 1)": {"r²SCAN": -27, "HSE06": -23, "PBEsol": 4}}, "meV_per_%_of_strain_under_uniaxial_stress": {"[1 0 0]": {"r²SCAN": 76, "HSE06": 81, "PBEsol": 86}}}, "classical_rates_with_an_assumed_prefactor_of_1e13_per_s": {"at_400_°C": {"log10_of_hops_per_s": {"r²SCAN": -9.5, "HSE06": -10.5, "PBEsol": -8.4}, "factor_at_1_GPa_of_pressure": {"r²SCAN": 1.2, "HSE06": 1.2, "PBEsol": 1.4}, "range_of_the_methods_in_decades": 2.0}}}, "agreement_of_the_methods": "Each of the defect's volumes and slopes has 3 methods. Of the 6 that aren't close to zero, they differ on the sign of 1 (the biaxial slope for the barrier on (0 0 1)), and their range is a median 14% of the largest size.", "series_in_r²SCAN": {"hydrostatic_pressure": {"volume_change_%": [-1.5, 0.0, 1.5], "pressure_GPa": [3.14, 0.0, -2.97], "lowest_form": {"mean_distance_from_Ge_to_its_6_nearest_O_Å": [1.887, 1.894, 1.9], "mean_distance_from_an_empty_site_of_Al_to_its_neighbours_Å": [1.807, 1.823, 1.839]}, "saddle": {"mean_distance_from_Ge_to_its_3_nearest_O_Å": [1.741, 1.744, 1.747], "mean_distance_from_an_empty_site_of_Al_to_its_neighbours_Å": [1.823, 1.837, 1.853]}, "barrier_eV": [2.963, 2.999, 3.03]}, "biaxial_strain_on_(0 0 1)": {"strain_%": [-2.0, -1.0, 0.0, 1.0, 2.0], "stress_GPa": [-8.51, -4.3, 0.0, 4.27, 8.45], "volume_change_per_unit_strain": 1.5, "lowest_form": {"mean_distance_from_Ge_to_its_6_nearest_O_Å": [1.88, 1.886, 1.894, 1.901, 1.91], "mean_distance_from_an_empty_site_of_Al_to_its_neighbours_Å": [1.798, 1.81, 1.823, 1.837, 1.852]}, "saddle": {"mean_distance_from_Ge_to_its_3_nearest_O_Å": [1.755, 1.749, 1.744, 1.74, 1.736], "mean_distance_from_an_empty_site_of_Al_to_its_neighbours_Å": [1.817, 1.827, 1.837, 1.852, 1.867]}, "barrier_eV": [2.973, 3.006, 2.999, 2.954, 2.879]}, "uniaxial_stress_along_[1 0 0]": {"strain_%": [-1.0, 0.0, 1.0], "stress_GPa": [-2.09, 0.0, 2.14], "volume_change_per_unit_strain": 0.45, "lowest_form": {"mean_distance_from_Ge_to_its_6_nearest_O_Å": [1.894, 1.894, 1.894], "mean_distance_from_an_empty_site_of_Al_to_its_neighbours_Å": [1.819, 1.823, 1.827]}, "saddle": {"mean_distance_from_Ge_to_its_3_nearest_O_Å": [1.745, 1.744, 1.743], "mean_distance_from_an_empty_site_of_Al_to_its_neighbours_Å": [1.837, 1.837, 1.839]}, "barrier_eV": [2.911, 2.999, 3.066]}}, "run_times": ["r²SCAN relaxation and search for lower states of the perfect supercell, in the DFT code (190 atoms): 121 s on 8 vCPUs (AMD EPYC).", "r²SCAN relaxation and search for lower states, in the DFT code (189 atoms): 176 s on 8 vCPUs (AMD EPYC).", "r²SCAN relaxations and searches for lower states under strain of the perfect supercell, in the DFT code, 3 runs (190 atoms): 175 to 450 s each on 8 vCPUs (AMD EPYC).", "r²SCAN relaxations and searches for lower states under strain, in the DFT code (189 atoms): 1,309 s on 8 vCPUs (Intel Xeon).", "r²SCAN saddle search and search for lower states, in the DFT code (189 atoms): 361 s on 8 vCPUs (AMD EPYC).", "r²SCAN saddle searches and searches for lower states under strain, in the DFT code (189 atoms): 1,247 s on 8 vCPUs (AMD EPYC).", "HSE06 relaxation and search for lower states of the perfect supercell, in the DFT code (190 atoms): 25 s on one H200.", "HSE06 relaxation and search for lower states, in the DFT code (189 atoms): 1,282 s on 8 vCPUs (Intel Xeon).", "HSE06 saddle search and search for lower states, in the DFT code (189 atoms): 1,446 s on 8 vCPUs (AMD EPYC).", "PBEsol relaxation and search for lower states of the perfect supercell, in the DFT code (190 atoms): 55 s on 8 vCPUs (AMD EPYC).", "PBEsol relaxation and search for lower states, in the DFT code (189 atoms): 141 s on 8 vCPUs (AMD EPYC).", "PBEsol saddle search and search for lower states, in the DFT code (189 atoms): 101 s on 8 vCPUs (AMD EPYC)."]}